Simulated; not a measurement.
{"formula": "Cu2CdSiTeSe3", "space_group": "Cm", "property": "point defect", "of": {"defect": "Cr on Cu's site"}, "method": {"name": "r²SCAN supercell at one k-point, searched from several starting structures in PBEsol, corrected for its size, and set against HSE06's band edges", "program": "VASP 6.6.1, with our DFT code for the band edges and the permittivity, and pydefect 0.10.1 for the correction", "known_error": "Twenty-nine levels of Ti to Cu, nearly all in tetrahedral semiconductors, were 0.2 eV from measured ones on average, but both in gaps of over 3.5 eV were 0.8 too high; formation energies were 0.5 eV off for Schottky and Frenkel pairs, nearly all in halides, and a like calculation of neutral oxygen vacancies was 0.8 eV off."}, "notes": ["Charges from +3 to −3 were calculated, in a supercell of 48 atoms whose images lie 10.7 Å apart. There, at one mean-value k-point, away from Γ, VASP relaxed 43 defect structures with PBEsol, and then, with r²SCAN, the best at each charge that the defect held. A relaxation stops, often at its first step in the second functional, once it is predicted to gain under 4 meV more in the first or 8 meV in the second, and that gain is counted. One that runs out of steps may have up to 50 meV left. The size correction (after Kumagai and Oba) uses a static permittivity of 11.2 to 12.0 by axis.", "Where Cr has a partly filled d or f shell, its levels are less sure, since r²SCAN misplaces such a shell.", "Only the nearest neighbours are listed, so longer bonds may be left out.", "The remaining notes are on the crystal's structure and ground state.", "r²SCAN puts Cu's and Ag's filled d levels too high, so such a compound's gap is typically 0.6 to 1.1 eV too narrow, and can close."], "caution": "Some of these results are doubtful; see the notes after them.", "structure": {"cell": {"a": 8.287, "b": 8.237, "c": 6.878, "beta": 126.03}, "sites": [["Cu", "4b", 0, 0.2373, 0], ["Cd", "2a", 0.4943, 0, 0.4776], ["Si", "2a", 0.9767, 0, 0.4798], ["Te", "2a", 0.3524, 0, 0.7599], ["Se", "2a", 0.8913, 0, 0.7448], ["Se", "4b", 0.3576, 0.2779, 0.2237]], "relaxed_in": "r²SCAN", "starting_structure": "a calculated one from the Open Quantum Materials Database"}, "values": {"host_band_gap_eV": 1.37, "stable_charges": [1, 0], "transition_levels": [{"charges": "+1/0", "above_valence_band_eV": 0.78, "below_conduction_band_eV": 0.6}], "formation_energy_with_fermi_level_at_valence_band_top_eV": {"+1": 0.77, "0": 1.54}, "formation_energy_with_fermi_level_in_mid_gap_eV": 1.45, "growth_for_these_energies": {"favours_the_defect": "most", "chemical_potentials_from_elements_at_0_K_eV": {"Cr": -1.23, "Cu": -0.02}, "in_equilibrium_with": ["the phases into which the crystal would decompose, in its place", "solid Cu₄Si from our own calculations", "solid Cu₃SiSe₄ from OQMD", "solid SiSe₂ (structure by analogy)", "solid CuCr₂Se₄ from the Materials Project"]}, "unpaired_electrons": {"+1": 4, "0": 5}, "capture_of_a_carrier": {"charge_before": 0, "captures": "hole", "zero_phonon_line_eV": 0.78, "relaxation_energy_eV": 0.1, "mean_phonon_energy_meV": null, "huang_rhys_factor": null, "classical_barrier_to_nonradiative_capture_eV": null, "emission_peak_if_radiative_eV": 0.67, "emission_width_at_300_K_eV": 0.17}}, "ground_state": {"method": "r²SCAN", "program": "our DFT code", "energy_above_hull_meV_per_atom": 21, "magnetic_order": "none"}, "notes_on_the_results": {"notes": ["Aligned by the mean electrostatic potential, HSE06's valence-band top lies 0.56 eV below r²SCAN's, and its conduction-band bottom 0.12 eV above r²SCAN's, whose gap is 0.69 eV with the supercell's settings. These values leave out spin–orbit coupling, which narrows the ground state's gap by 0.06 eV. Unless it is said below, a deep level stays put while those edges move, so its depth changes by that edge's shift.", "At a charge of +1, with four unpaired electrons and 90% of the atoms' spin on one Cr, it has 3 Se at 2.50 to 2.56 Å and 1 Te at 2.71 Å, where Cu had 3 Se at 2.43 Å and 1 Te at 2.56 Å. At a charge of 0, with five unpaired electrons and 93% of the atoms' spin on one Cr, it has 3 Se at 2.52 to 2.55 Å and 1 Te at 2.73 Å, where Cu had 3 Se at 2.43 Å and 1 Te at 2.56 Å.", "These energies put the crystal 21 meV per atom above its competing phases of other formulas, which is within the functional's error, so it is taken as level with them, which narrows the chemical potentials' range or fixes them.", "At a charge of 0 the defect can capture a hole from the valence-band top, which frees 0.78 eV. The atoms then move, by 2.0 amu^½ Å in mass-weighted distance, and give 0.10 eV to phonons, so the emission peaks at 0.67 eV. Of that relaxation, 0.05 eV is the correction for the cell's size, mostly for the ions' polarisation beyond it. The motion and its forces are only those within the cell. They relax too little within the cell for the phonons' energy to be told from noise, but by a classical estimate the band is 0.17 eV wide at half its height at 300 K. As it came, that energy is 29 meV, for a Huang–Rhys factor of 3.6, which is only for information. The two states' parabolas cross 1.1 eV up, which is the classical barrier to capture without light. Any error in HSE06's gap passes into these energies. This isn't the light of a transition within Cr's own d or f shells, which wasn't calculated. With so little relaxation the barrier can't be told from noise either. In our tests in GaN, this method's emission peaks were 0.15 to 0.9 eV too low.", "With the Fermi level at the valence-band top, the formation energy is 3.61 eV at a charge of +3, 4.79 eV at −1, 6.89 eV at −2 and 7.85 eV at −3. By these runs those charges are never stable, and in a larger cell the defect may not keep them."]}, "run_times": {"this_property": ["Our DFT code, r²SCAN single point (8 atoms, 60 k-points): 6 s on 4 vCPUs (AMD EPYC 9R45).", "Our DFT code, HSE06 single point with band energies (8 atoms, 75 k-points, bands at 3 k-points): 87 s on 16 vCPUs (Intel Xeon 6975P-C).", "Our DFT code, r²SCAN single point with band energies (8 atoms, 5×5×5 k-mesh, bands at 4 k-points): 13 s on 4 vCPUs (Intel Xeon 6975P-C).", "Our DFT code, r²SCAN DFPT Γ-point phonons, permittivity and Born charges with their ground state (8 atoms, 200 k-points, further k-points of its own for the field's response): 3.0 min on 16 vCPUs (AMD EPYC).", "pydefect, finite-size charge corrections, 49 runs: 2 to 3 s each on 4 vCPUs, summing to 2.1 min.", "Its runs, timed or not, include those on the perfect crystal, and any on an element, but not those behind its hull of competing phases."]}}